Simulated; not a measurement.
{"formula": "C15H17NO5S2", "space_group": "P2_1", "property": "effective masses", "method": {"name": "r²SCAN+rVV10 without spin–orbit coupling or phonons, as the bare bands' conductivity masses, averaged over each edge's carriers at 300 K", "program": "The DFT code and BoltzTraP2 26.3.1"}, "notes": ["A carrier's mass is the harmonic mean over directions.", "The distance to the next band is the least at one k-point, among the states within 0.1 eV of the edge.", "A density-of-states mass gives the effective density of states at 300 K, and can lie under the conductivity mass where a band isn't parabolic.", "Values are capped at 50 mₑ. A heavier mass is only rough, and the interpolation's noise can make it far too light.", "Coordinates of k are in the reciprocal axes of the conventional cell.", "The remaining notes are on the crystal's structure and ground state.", "In a crystal of molecules, the gap in r²SCAN+rVV10 was typically 35 to 45% narrower than by G₀W₀ in our tests."], "caution": "Some of these results are doubtful; see the notes after them.", "structure": {"cell": {"a": 10.103, "b": 5.089, "c": 15.186, "beta": 100.41}, "sites": [["C", "2a", 0.0015, 0, 0.4118], ["C", "2a", 0.1085, 0.5182, 0.107], ["C", "2a", 0.1305, 0.4478, 0.0231], ["C", "2a", 0.1714, 0.7418, 0.1492], ["C", "2a", 0.1677, 0.3899, 0.3698], ["C", "2a", 0.2165, 0.5984, 0.9801], ["C", "2a", 0.2432, 0.5409, 0.8937], ["C", "2a", 0.258, 0.8918, 0.1088], ["C", "2a", 0.2801, 0.8184, 0.0247], ["C", "2a", 0.3108, 0.8866, 0.5672], ["C", "2a", 0.3283, 0.6915, 0.855], ["C", "2a", 0.3464, 0.6236, 0.7625], ["C", "2a", 0.3957, 0.9144, 0.9033], ["C", "2a", 0.4316, 0.764, 0.629], ["C", "2a", 0.4383, 0.386, 0.388], ["H", "2a", 0.0069, 0.5869, 0.5237], ["H", "2a", 0.0431, 0.3997, 0.1404], ["H", "2a", 0.0858, 0.3773, 0.6122], ["H", "2a", 0.093, 0.884, 0.4188], ["H", "2a", 0.082, 0.2767, 0.9892], ["H", "2a", 0.154, 0.7995, 0.2148], ["H", "2a", 0.1715, 0.5957, 0.3503], ["H", "2a", 0.1941, 0.3686, 0.4426], ["H", "2a", 0.1942, 0.3753, 0.856], ["H", "2a", 0.2187, 0.8059, 0.5851], ["H", "2a", 0.3088, 0.0629, 0.1412], ["H", "2a", 0.3015, 0.229, 0.6294], ["H", "2a", 0.3151, 0.8332, 0.4981], ["H", "2a", 0.4317, 0.5541, 0.6137], ["H", "2a", 0.4284, 0.3574, 0.4579], ["H", "2a", 0.4308, 0.5952, 0.3712], ["H", "2a", 0.4577, 0.9508, 0.7592], ["O", "2a", 0.292, 0.4239, 0.7255], ["O", "2a", 0.3011, 0.944, 0.3487], ["O", "2a", 0.31, 0.1648, 0.5699], ["O", "2a", 0.3652, 0.9686, 0.9863], ["O", "2a", 0.4757, 0.0621, 0.878], ["N", "2a", 0.4202, 0.7907, 0.7227], ["S", "2a", 0.0043, 0.253, 0.3286], ["S", "2a", 0.2959, 0.2268, 0.3195]], "relaxed_in": "r²SCAN+rVV10", "starting_structure": "a measured one from the Crystallography Open Database"}, "values": {"electron_mass_mₑ": 12, "electron_masses_by_direction_mₑ": {"along b": 4.3, "along a": "over 50", "normal to the ab plane": "over 50"}, "electron_density_of_states_mass_mₑ": 12, "effective_density_of_conduction_states_at_300_K_per_cm3": 1e+21, "conduction_bottom_at": "near k = (0.5, 0.44, −0.5)", "distance_to_the_next_conduction_band_eV": 0.0, "hole_mass_mₑ": 49, "hole_masses_by_direction_mₑ": {"at 2° from a": 27, "along b": 46, "at 2° from the normal to the ab plane": "over 50"}, "hole_density_of_states_mass_mₑ": 14, "effective_density_of_valence_states_at_300_K_per_cm3": 1.3e+21, "valence_top_at": "zone-boundary point k = (0.5, 0, −0.5)", "distance_to_the_next_valence_band_eV": 0.0}, "ground_state": {"method": "r²SCAN+rVV10", "program": "dft", "energy_above_hull_meV_per_atom": 208, "magnetic_order": "none"}, "notes_on_the_results": {"notes": ["Electrons, whose edge lies at a point near k = (0.5, 0.44, −0.5): 4.34 mₑ along b, 52 along a and 640 normal to the ab plane, with a harmonic mean of 11.9. Their density-of-states mass, with all bands and valleys, is 11.9 mₑ. At the edge's own wavevector, the next band lies 0.01 eV higher. Among the states within 0.1 eV of the edge, that vertical distance falls to zero.", "Holes, whose edge lies at the zone-boundary point k = (0.5, 0, −0.5): 26.9 mₑ at 2° from a, 45.8 along b and 500 at 2° from the normal to the ab plane, with a harmonic mean of 49.2. Their density-of-states mass, with all bands and valleys, is 13.6 mₑ. At the edge's own wavevector, the next band lies 0.13 eV lower. Among the states within 0.1 eV of the edge, that vertical distance falls to zero.", "HSE06 puts the valence top at zone-boundary point k = (0.5, 0, 0), so the holes' masses may differ from these.", "The remaining notes are on the crystal's structure and ground state.", "Its volume ends 7% smaller than in the measured structure from which it began. The calculation leaves out thermal and zero-point expansion."], "on_the_method": {"known_error": "We have no test on crystals of molecules or on bands as narrow as its electrons' and holes', whose masses depend strongly on the functional, and whose real carriers often hop as small polarons."}}, "run_times": {"this_property": ["r²SCAN+rVV10 single point with band energies, 6 runs (80 atoms, 16 k-points): from 9 s (bands at 2 k-points) to 2.9 min (bands at 320 k-points) on 16 vCPUs (AMD EPYC), summing to 7.8 min.", "BoltzTraP2, band interpolation and Boltzmann transport (80 atoms, 6 bands, 128 irreducible k-points): 3 s on 4 vCPUs (AMD EPYC).", "Together these used 2.1 vCPU-hours."]}}